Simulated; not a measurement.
{"formula": "CaCu5In7", "space_group": "Imm2", "property": "plasma frequency and Fermi velocity", "method": {"name": "r²SCAN", "program": "The DFT code and BoltzTraP2 26.3.1", "known_error": "In our tests on 28 metals, its plasma frequencies missed the measured ones by 13% in the median and were mostly too high, most of all in the magnets Fe and FeSn, at 1.7 and 2.6 times the measured."}, "notes": ["BoltzTraP2 interpolated the bands from 991 irreducible k-points. The sums over the Fermi surface are at 300 K, without spin–orbit coupling. The plasma frequency is Drude's, unscreened. All electrons are taken to have one mean free path λ, which isn't calculated. Correlations that make electrons heavier are left out."], "structure": {"cell": {"a": 5.55, "b": 9.382, "c": 9.383}, "sites": [["Ca", "2a", 0, 0, 0], ["Cu", "2b", 0, 0.5, 0.2663], ["Cu", "8e", 0.2431, 0.2436, 0.7521], ["In", "2a", 0, 0, 0.3465], ["In", "2a", 0, 0, 0.6656], ["In", "2b", 0, 0.5, 0.7333], ["In", "4d", 0, 0.3031, 0.4889], ["In", "4d", 0, 0.3383, 0.0159]], "relaxed_in": "r²SCAN", "starting_structure": "a calculated one from the Alexandria database"}, "values": {"plasma_frequency_eV": 5.27, "rms_fermi_velocity_1e5_m_per_s": 8.61, "resistivity_times_mean_free_path_1e-16_ohm_m2": 16.1, "lowest_plasma_frequency_eV": 5.08, "highest_plasma_frequency_eV": 5.54, "resistivity_times_mean_free_path_along_best_axis_1e-16_ohm_m2": 14.5, "resistivity_times_mean_free_path_along_worst_axis_1e-16_ohm_m2": 17.9}, "ground_state": {"method": "r²SCAN", "program": "dft", "energy_above_hull_meV_per_atom": 60, "magnetic_order": "none"}, "notes_on_the_results": {"notes": ["The plasma frequency is 5.54 eV along a, 5.18 along b and 5.08 along c, with a root mean square of 5.27. On their own k-mesh, these sums have 0.27 states per eV and atom at the Fermi level.", "The resistivity times λ is 14.5 × 10⁻¹⁶ Ω m² along a, 16.2 along b and 17.9 along c, with a harmonic mean of 16.1."]}, "run_times": {"this_property": ["r²SCAN single point with band energies, 7 runs (13 atoms, 180 k-points): from 13 s (bands at 59 k-points) to 77 s (bands at 991 k-points) on 16 vCPUs (AMD EPYC), summing to 5.2 min.", "BoltzTraP2, band interpolation and Boltzmann transport, 4 runs (13 atoms): from 8 s (5 bands, 390 irreducible k-points) to 11 s (6 bands, 145 irreducible k-points) on 4 vCPUs (AMD EPYC), summing to 39 s.", "Together these used 86 vCPU-minutes."]}}